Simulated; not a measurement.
{"formula": "La2ScGaO6", "space_group": "P2_1/c", "property": "refractive index and optical absorption", "method": {"name": "r²SCAN by independent particles, moved to HSE06's gap, without excitons, local fields, phonons or spin–orbit coupling", "program": "dft", "known_error": "In our tests on 54 crystals with direct gaps over 1.2 eV, it missed the refractive index measured below the gap by 3% on average, while Abbe numbers were about a quarter too high, and absorption near the edge was often only half the measured."}, "notes": ["r²SCAN misplaces the f levels of La, so the transitions from or to them are unreliable.", "The onsets share the error of HSE06's gap. In our tests on 19 crystals other than halides to which it gave over 6 eV, HSE06 missed the measured gap, mostly an edge of absorption, by 0.65 eV on average, and was usually too narrow.", "Coordinates of k are in the reciprocal axes of the conventional cell.", "The remaining notes are on the crystal's structure and ground state.", "The gap in r²SCAN is typically 20 to 30% too narrow, by our tests."], "values": {"refractive_index_at_long_wavelengths": 2.05, "electronic_permittivity": 4.18, "refractive_index_at_589_nm": 2.08, "refractive_index_at_589_nm_by_polarisation": {"nearly perpendicular to the ab plane": 2.07, "along b": 2.08, "at 5° from a": 2.1}, "birefringence_at_long_wavelengths": 0.029, "birefringence_at_589_nm": 0.03, "abbe_number": 44, "onset_of_direct_absorption_at_1_per_μm_eV": 6.34, "onset_above_band_gap_eV": 0.19, "onset_of_direct_absorption_at_10_per_μm_eV": 6.52, "direct_absorption_at_589_nm_per_μm": 0, "efficiency_of_an_ideal_solar_cell_0.5_μm_thick_by_direct_absorption_percent": 0.0}, "structure": {"cell": {"a": 5.601, "b": 5.644, "c": 9.705, "beta": 125.02}, "sites": [["La", "4e", 0.2592, 0.0345, 0.7507], ["Sc", "2a", 0, 0, 0], ["Ga", "2d", 0.5, 0, 0.5], ["O", "4e", 0.1731, 0.0193, 0.2559], ["O", "4e", 0.2643, 0.7078, 0.0441], ["O", "4e", 0.3374, 0.2181, 0.0444]], "relaxed_in": "r²SCAN", "starting_structure": "a calculated one from the Alexandria database"}, "ground_state": {"method": "r²SCAN", "program": "dft", "energy_above_hull_meV_per_atom": 9, "magnetic_order": "none"}, "notes_on_the_results": {"notes": ["Every transition is moved up by 1.30 eV, which makes the least direct gap 6.15 eV, as in HSE06. That is also its band gap.", "The transition across r²SCAN's least direct gap, at the zone-boundary point k = (0.5, 0, 0), is weak: its Kane energy 2|p|²/m is 0.04 eV, as a mean over polarisations. That is summed over the 2 transitions within about 0.03 eV of the lowest. The first transition at that point whose mean Kane energy is 1 eV or more lies 0.77 eV higher.", "The polarisations' onsets lie close together: their spread, from where one reaches 1 per μm to where all do, is 0.05 eV.", "Up to 13 eV, the mean ε₂, smoothed, has peaks of 5.4 at 7.2 eV and 7.1 at 8.9 eV."]}, "run_times": {"this_property": ["HSE06 single point with band energies (20 atoms, 24 k-points, bands at 6 k-points): 33 s on 16 vCPUs (AMD EPYC).", "r²SCAN single point with independent-particle optics, 2 runs (20 atoms, 72 k-points): 34 s (1 k-point for the optics, 95 empty bands) and 15 min (115 empty bands) on 4 vCPUs (AMD EPYC).", "Together these used 71 vCPU-minutes."]}}